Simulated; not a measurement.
{"formula": "Rb2Pu2SnSe6", "space_group": "C2/m", "property": "magnetic ground state among collinear orders", "method": {"name": "r²SCAN+rVV10", "program": "dft", "known_error": "On compounds of Ce, Yb and the actinides in our tests, it told rightly whether a magnet has a net moment or is an antiferromagnet in 29 of 41, and gave moments to 30 of 43 that have no magnetic order."}, "notes": ["The moments are spins alone, and a site's is that within a sphere whose radius is about 0.4 of its atom's shortest bond.", "A label such as Se1 counts that element's sites, in the structure's order.", "The values with spin–orbit coupling rest on a further run, with no atom moved and the spins started along c. All the others leave it out. A small change in an actinide's spin doesn't show that the coupling matters little.", "The polarisation is averaged over about 0.1 eV.", "A partly filled 5f shell has several states in r²SCAN, and a calculation can end in one that is up to 0.1 eV per atom above the lowest, with another gap and another ranking of the magnetic orders.", "The moments on plutonium are the spins alone, without the orbital moment, which opposes the spin and is usually as large or larger. The real moments on plutonium, and their order, may be quite different, or they may vanish. With five 5f electrons plutonium's real moment is about 1 μB at most, and with six it is zero, so a larger spin here doesn't mean a larger real moment.", "r²SCAN+rVV10 can give a metal moments that are too large, or that the real one lacks, and can choose the wrong order."], "caution": "Some of these results are doubtful; see the notes after them.", "values": {"magnetic_order": "ferromagnetic", "kind_of_order_is_decided_in_this_method": false, "net_moment_μB_per_formula_unit": 10.0, "magnetisation_T": 0.32, "site_moments_μB": {"Pu": 4.8, "Sn": 0.04, "Se1": -0.05, "Se2": -0.05}, "spin_polarisation_at_fermi_level_percent": 99, "whole_band_gap_of_the_insulating_spin_eV": 1.48, "with_spin_orbit": {"sizes_of_spin_moments_μB": {"Pu": 4.61}, "net_spin_moment_μB_per_formula_unit": 9.72}, "without_it_on_the_same_k_points": {"sizes_of_spin_moments_μB": {"Pu": 4.8}, "net_spin_moment_μB_per_formula_unit": 10.0}, "list_of_orders": [{"order": "spins opposed in 1/3 of the Pu–Pu pairs at 4.18 Å and all at 8.36 Å", "energy_meV_per_magnetic_atom": -2.8}, {"order": "spins opposed in 1/3 of the Pu–Pu pairs at 4.18 Å and none at 8.36 Å", "energy_meV_per_magnetic_atom": -2.7}, {"order": "spins opposed in none of the Pu–Pu pairs at 4.18 Å and all at 8.36 Å", "energy_meV_per_magnetic_atom": -2.0}, {"order": "parallel spins", "energy_meV_per_magnetic_atom": 0}, {"order": "spins opposed in all of the Pu–Pu pairs at 4.18 Å and none at 8.36 Å", "energy_meV_per_magnetic_atom": 9.1}]}, "structure": {"cell": {"a": 7.303, "b": 12.413, "c": 8.401, "beta": 107.13}, "sites": [["Rb", "4g", 0, 0.1711, 0], ["Pu", "4h", 0, 0.3322, 0.5], ["Sn", "2c", 0, 0, 0.5], ["Se", "4i", 0.2452, 0, 0.3105], ["Se", "8j", 0.2263, 0.158, 0.694]], "relaxed_in": "r²SCAN+rVV10", "starting_structure": "a calculated one from the Alexandria database"}, "ground_state": {"method": "r²SCAN+rVV10", "program": "dft", "energy_above_hull_meV_per_atom": 59}, "notes_on_the_results": {"notes": ["By their coarse meshes of k-points, the list's energies can be several meV off.", "The magnetic order is undecided, since the lowest states are too close to rank with confidence. One of them has opposed spins and no net moment, and the values are for another.", "This is the lowest state found from 20 collinear starts. The list's distances and energies, per Pu, are from rougher runs with fewer k-points, on one structure close to the final one. With the two compared states relaxed and with the full k-points, the best other state (spins opposed in none of the pairs at 4.18 Å and all at 8.36 Å) lies 0.1 meV per Pu higher. The list leaves out further states, from +2.0 up.", "It is a half-metal, with its gap in the minority spin. r²SCAN puts the filled 5f levels of plutonium too high and the empty ones too low, which can close a gap, and then makes its magnetic order and spin polarisation unreliable.", "The ground state's bands, in r²SCAN+rVV10, touch or overlap only slightly, and that functional can close a real gap.", "Spin–orbit coupling takes the ground state's density of states at the Fermi level from 0.05 to 0.34 per eV per atom."]}}